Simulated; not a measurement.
{"title": "Dissociative adsorption, on bare Ta(110): WF₆ dissociates at its bond to F", "sort": "dissociative adsorption", "process": "Steps of this sort occur in chemical vapour and atomic layer deposition. These molecules and this surface are one of many combinations that were calculated for comparison, and need not be a working process.", "equation": "WF₆ → WF₅* + F*", "notation": "A star marks what is bound to the surface.", "surface": "bare Ta(110)", "molecules": ["WF₆, tungsten hexafluoride"], "series": [{"series": "on several surfaces: WF₆ dissociates at its bond to F", "what_changes": "the surface", "here": "bare Ta(110)"}, {"series": "on bare Ta(110): MF₆ dissociates at its bond to F", "what_changes": "the central atom M", "here": "W"}, {"series": "on bare Ta(110): WL₆ dissociates at its bond to L", "what_changes": "the ligand L", "here": "F"}, {"series": "on bare Ta(110): WF₆ loses one F after another, the first as it arrives from the gas", "what_changes": "the number of ligands already lost", "here": 0}], "method": {"slab": "The slab was cut from the bulk crystal, with 4 atomic layers. The lowest 2 are held at the bulk's places. The cell has r²SCAN+rVV10's own lattice constants. For this record DFT relaxed all but the 32 held atoms of the slab's 64 (Ta₆₄), in a periodic cell of 11.41 by 11.41 Å at 109° (1.23 nm²) that is 25 Å high.", "dft": "Plane-wave PAW DFT in our DFT code, with a cutoff of 570 eV (around which the plane waves fade out), a 3×3 mesh of k-points shifted from Γ by 0.5 and 0.5 of a step, Gaussian smearing of 0.2 eV and a dipole correction. Each gas is one molecule in a box, at the same cutoff. Structures were converged on r²SCAN+rVV10's own forces, to 0.03 eV/Å unless a doubt says otherwise, by our optimiser, in which a learned potential only chooses the next point. Each energy is then a single point with a search for lower electronic states, magnetic ones included. The values in rev-vdW-DF2 and RPBE are such single points on r²SCAN+rVV10's structures, and not those methods' own minima or saddles. RPBE has no dispersion term, so can put a state that dispersion binds, as it does a large adsorbed molecule, far too high.", "search": "Paths were searched with the potential PET-MAD (PET-MAD-S 1.6, learned from r²SCAN without spin), with D3(BJ) added. From 8 choices of reacting atoms it relaxed 360 poses with the bonds half made, tried to climb from 58 of them to saddles, and drove the bonds from 30 other starts, and found 19 paths, repeats included. The choices were of these sorts: over one Ta atom; with the molecule's W brought to a Ta atom bonded to ten Ta, and its F to a Ta atom bonded to ten Ta; with only the ligand brought to a Ta atom bonded to ten Ta. A second learned potential made 150 further searches for saddles and relaxed 200 poses of the adsorbed gas. The path that is given began as the second potential's proposal. 2 of the lowest paths were then tried in DFT. The record gives one that runs downhill from the gas if there is one, and otherwise the lowest, preferring those without side reactions. Each saddle has a negative curvature in DFT, and was followed down on both sides. A lower path, or another reaction altogether, may exist. Any barrier between the gas and the path's start wasn't searched for in DFT.", "zero_point_terms": "They are harmonic, from the vibrations of 8 atoms at and around the reacting bonds, with all the others held. Each is for r²SCAN+rVV10's own states, and needn't suit a method whose value is between others.", "warnings": "The optimiser's points go through the program's interface for dynamics, which can warn of a trajectory's energy whenever the search jumps to an unrelated structure. A real change of electronic state at a given structure shows against its single point, and is then listed as a doubt."}, "known_errors": ["This sort of step missed our check against measurements. Against 10 barriers from the gas to the dissociation of H₂, CH₄ and NH₃ on elemental metals, derived from experiments, r²SCAN+rVV10 was off by 0.34 eV on average (55% of their mean size), and too low in 9. Of 24 differences over 0.3 eV between those cases, r²SCAN+rVV10 had the right sign in 24, and was off by 0.26 eV (35%) on average. Most of the references are for a rigid face, where ours relaxes. That of H₂ on Ru is on the way in from the gas, where ours is a later saddle. No precursor was checked.", "In 97 random steps of this kind, searched with one potential, a second search with twice the tries found a path more than 0.1 eV lower, or one with no barrier, in 16, where barriers averaged 0.9 eV. Three slower ones hadn't ended, and neither search can find a mechanism that wasn't among its routes.", "On our structures, mostly of non-metals, VASP's single points repeated 133 of r²SCAN+rVV10's barriers to 0.008 eV on average (1% of their mean size), and 159 reaction energies to 0.012 eV (1%). A finer k-mesh moved such values by under 0.01 eV on average (under 1%), and by 0.17 eV at most.", "Energies are electronic ones, extrapolated to no smearing, with no zero-point, thermal or entropy terms and no spin–orbit coupling. They hold for this slab and coverage, and the slab's size wasn't varied for this case."], "doubts": ["Some of these results are doubtful; see the notes after them."], "reacting_bonds": {"site_and_mechanism": "with only the ligand brought to a Ta atom bonded to ten Ta", "bonds_to_break": ["W65–F66"], "pairs_that_the_search_drew_together": ["F66–Ta50"]}, "outcome": "One saddle was found on the path.", "values": [{"quantity": "barrier", "definition": "The energy of the saddle less that of the path's start.", "eV": {"r²SCAN+rVV10": 0.06, "rev-vdW-DF2": 0.05, "RPBE": 0.06}, "agreement": "The slab's 2 methods with dispersion span 0.01 eV.", "zero_point_term_to_add_eV": {"r²SCAN+rVV10": -0.02}}, {"quantity": "saddle's energy from the gas", "definition": "The energy of the saddle less that of the reactants apart. It's negative where the saddle lies below the gas's level.", "eV": {"r²SCAN+rVV10": -3.02, "rev-vdW-DF2": -2.27, "RPBE": -0.92}, "agreement": "The slab's 2 methods with dispersion agree on the sign, and span 0.75 eV, or 25% of r²SCAN+rVV10's value. RPBE, without dispersion, has the same sign as r²SCAN+rVV10.", "zero_point_term_to_add_eV": {"r²SCAN+rVV10": -0.02}}, {"quantity": "reverse barrier, with further reactions", "definition": "The energy of the saddle less that of the path's end. It isn't that of the equation as written, since other bonds have changed too (in the path's end, Ta50–W65, Ta51–W65, Ta54–F69, Ta55–W65, Ta55–F69, Ta59–F69 and Ta62–W65 formed, and W65–F69 parted).", "eV": {"r²SCAN+rVV10": 2.31, "rev-vdW-DF2": 2.04, "RPBE": 1.87}, "agreement": "The slab's 2 methods with dispersion span 0.27 eV, or 12% of r²SCAN+rVV10's value.", "zero_point_term_to_add_eV": {"r²SCAN+rVV10": 0.01}}, {"quantity": "adsorption energy", "definition": "The energy of the path's start less that of the reactants apart. It's negative where the gas binds, before it reacts. Only places near the reacting sites were searched.", "eV": {"r²SCAN+rVV10": -3.08, "rev-vdW-DF2": -2.32, "RPBE": -0.98}, "agreement": "The slab's 2 methods with dispersion agree on the sign, and span 0.76 eV, or 25% of r²SCAN+rVV10's value. RPBE, without dispersion, has the same sign as r²SCAN+rVV10.", "zero_point_term_to_add_eV": {"r²SCAN+rVV10": 0.0}}, {"quantity": "reaction energy, with further reactions", "definition": "The energy of the path's end less that of the reactants apart. It's negative where the step releases energy. The product is the minimum in which this path ends, and may not be the lowest. It isn't that of the equation as written, since other bonds have changed too (in the path's end, Ta50–W65, Ta51–W65, Ta54–F69, Ta55–W65, Ta55–F69, Ta59–F69 and Ta62–W65 formed, and W65–F69 parted).", "eV": {"r²SCAN+rVV10": -5.34, "rev-vdW-DF2": -4.31, "RPBE": -2.79}, "agreement": "The slab's 2 methods with dispersion agree on the sign, and span 1.03 eV, or 19% of r²SCAN+rVV10's value. RPBE, without dispersion, has the same sign as r²SCAN+rVV10.", "zero_point_term_to_add_eV": {"r²SCAN+rVV10": -0.03}}, {"quantity": "reaction energy to the lowest product found", "definition": "The same equation's energy, to the lowest product of a separate search over sites and conformers, which a learned potential proposed and DFT relaxed. No path to that product was calculated. This case's series take this value. Its route or site, before it relaxed: over one Ta atom. In it F67 is bonded to Ta61, Ta49 and Ta64.", "eV": {"r²SCAN+rVV10": -5.06, "rev-vdW-DF2": -4.17, "RPBE": -2.82}, "agreement": "The slab's 2 methods with dispersion agree on the sign, and span 0.89 eV, or 18% of r²SCAN+rVV10's value. RPBE, without dispersion, has the same sign as r²SCAN+rVV10."}], "notes": ["In the potential, 3 of the 19 paths that were found reached the product with no saddle.", "No rate is given, since the barrier or the vibrations that were calculated don't support one."], "states": {"about": "All of these are r²SCAN+rVV10's, unless a key names another method. An atom's number is its place in the cell, and a bonded neighbour is any atom within about 1.3 times the sum of the covalent radii, which at a saddle can be a mere contact. Energies count from the surface before the step, with any arriving gas far away. An imaginary wavenumber is from DFT's curvature along a direction that the optimiser's model gave, so its size is a lower limit. Atoms' moments are Hirshfeld's. Where a molecule has no bound empty level, its LUMO is a state of its box. A d band's centre is taken from 10 eV below the Fermi level to 5 eV above. The dipole is the whole cell's, and is positive where its positive end is on top.", "in_order": [{"state": "the surface before the step", "is": "a minimum", "bonded_neighbours_Å": {"Ta50": "10 Ta at 2.78 to 3.30"}, "bader_charges_e": {"Ta50": -0.13}, "work_function_eV": 4.98, "d_band_centres_from_the_fermi_level_eV": {"Ta50": 0.65}, "dipole_e_Å": 0.04}, {"state": "the arriving gas", "is": "a molecule of WF₆", "lengths_Å": {"W65–F66": 1.84}, "bonded_neighbours_Å": {"W65": "F71 1.84, F70 1.84, F69 1.84, F66 1.84, F67 1.84, F68 1.84", "F66": "W65 1.84"}, "bader_charges_e": {"W65": 3.51, "F66": -0.58}, "homo_lumo_gap_eV": {"r²SCAN+rVV10": 5.94}}, {"state": "the path's start", "is": "a minimum", "energy_eV": -3.08, "lengths_Å": {"W65–F66": 2.15, "F66–Ta50": 2.14}, "bonded_neighbours_Å": {"Ta50": "F66 2.14, 10 Ta at 2.75 to 3.43, W65 3.10", "W65": "F70 1.84, F67 1.84, F71 1.88, F68 2.11, F66 2.15, F69 2.16, Ta51 3.02, Ta50 3.10, Ta55 3.11", "F66": "Ta50 2.14, Ta54 2.36, W65 2.15"}, "bader_charges_e": {"Ta50": 0.21, "W65": 2.26, "F66": -0.78, "sum over the atoms from the gas": -1.83}, "work_function_eV": 5.34, "dipole_e_Å": -0.21, "other_bonds_since_the_reactants": "Ta50–W65, Ta51–W65, Ta51–F68, Ta54–F66, Ta54–F69, Ta55–W65 and Ta55–F69 formed"}, {"state": "the saddle", "is": "a saddle", "energy_eV": -3.02, "lengths_Å": {"W65–F66": 2.37, "F66–Ta50": 2.16}, "imaginary_wavenumber_per_cm": 168, "bonded_neighbours_Å": {"Ta50": "F66 2.16, 10 Ta at 2.76 to 3.39, W65 2.96", "W65": "F70 1.84, F67 1.85, F71 1.87, F68 2.10, F69 2.16, F66 2.37, Ta50 2.96, Ta51 3.04, Ta55 3.18", "F66": "Ta50 2.16, Ta54 2.34, Ta49 2.55, W65 2.37"}, "bader_charges_e": {"Ta50": 0.2, "W65": 2.18, "F66": -0.79, "sum over the atoms from the gas": -1.94}, "moments_muB": {"cell": 0.36, "Ta50": -0.01, "W65": 0.44, "F66": 0.02}, "work_function_eV": 5.35, "dipole_e_Å": -0.22, "other_bonds_since_the_reactants": "Ta49–F66, Ta50–W65, Ta51–W65, Ta51–F68, Ta54–F66, Ta54–F69, Ta55–W65 and Ta55–F69 formed"}, {"state": "the path's end", "is": "a minimum", "energy_eV": -5.34, "lengths_Å": {"W65–F66": 3.23, "F66–Ta50": 2.29}, "bonded_neighbours_Å": {"Ta50": "F66 2.29, W65 2.52, 10 Ta at 2.78 to 3.33", "W65": "F71 1.85, F67 1.99, F68 2.00, F70 2.00, Ta50 2.52, Ta51 2.88, Ta62 3.17, Ta55 3.38", "F66": "Ta49 2.15, Ta54 2.24, Ta50 2.29"}, "bader_charges_e": {"Ta50": 0.43, "W65": 1.42, "F66": -0.78, "sum over the atoms from the gas": -2.98}, "work_function_eV": 4.8, "dipole_e_Å": 0.15, "other_bonds_since_the_reactants": "Ta49–F66, Ta50–W65, Ta51–W65, Ta51–F68, Ta54–F66, Ta54–F69, Ta55–W65, Ta55–F67 and 4 more formed, and W65–F69 parted"}]}, "structures": {"about": "Positions in Å of the reacting groups and the atoms that hold them, with the vacuum along +z. The slab is periodic in its plane, so two bonded atoms may be printed a cell apart. The minima and saddles are r²SCAN+rVV10's.", "the path's start": "Ta49 3.83 5.28 12.86; Ta50 2.73 8.07 12.88; Ta51 1.94 10.73 13.14; Ta54 5.80 8.00 12.97; Ta55 4.71 10.87 12.88; Ta59 7.71 10.76 12.86; Ta62 -0.02 8.08 12.87; W65 3.52 9.60 15.45; F66 4.06 7.74 14.53; F67 3.93 11.20 16.28; F68 1.81 10.82 15.16; F69 5.46 9.72 14.53; F70 2.15 8.70 16.29; F71 4.72 8.76 16.63", "the saddle": "Ta49 3.82 5.34 12.90; Ta50 2.73 8.10 12.86; Ta51 1.91 10.75 13.13; Ta54 5.79 7.99 12.96; Ta55 4.71 10.85 12.90; Ta59 7.70 10.76 12.86; Ta62 -0.03 8.08 12.87; W65 3.40 9.42 15.42; F66 4.07 7.38 14.40; F67 3.92 11.03 16.17; F68 1.75 10.69 15.16; F69 5.35 9.56 14.51; F70 2.02 8.53 16.26; F71 4.59 8.51 16.55", "the path's end": "Ta49 3.82 5.35 12.89; Ta50 2.83 8.14 12.93; Ta51 1.75 10.91 12.80; Ta54 5.79 8.02 12.90; Ta55 4.54 10.78 13.15; Ta59 7.52 10.78 12.94; Ta62 0.07 8.06 13.16; W65 2.25 9.27 15.11; F66 4.33 6.97 14.22; F67 3.82 10.48 15.31; F68 1.24 10.99 14.88; F69 6.14 9.72 14.31; F70 0.38 8.57 15.27; F71 3.03 7.99 16.20"}, "notes_on_the_results": {"doubts": ["By the path's end, Ta50–W65, Ta51–W65, Ta54–F69, Ta55–W65, Ta55–F69, Ta59–F69 and Ta62–W65 formed, and W65–F69 parted too. The equation doesn't show that, and the energies include it.", "Another proposed path, which might be lower, came to nothing in DFT. It reacted in another way first.", "One of the potential's lowest adsorbed complexes reacted as DFT relaxed it, by this step or another, so there may be a way with no barrier, or a deeper well before the saddle.", "The single point of the saddle has a force of 0.21 eV/Å, where the run that made its structure had 0.02. That run had no spin, and the single point has moments."]}, "run_times": ["search for the step's paths with the learned potential PET-MAD and D3(BJ), 2 runs (71 atoms): 2,261 to 2,550 s each on 16 vCPUs (Intel Xeon).", "first guesses at the step's saddles with the learned potential PET-MAD and D3(BJ), 2 runs (71 atoms): 143 to 219 s each on 16 vCPUs (AMD EPYC, Intel Xeon).", "searches for saddles and their ends with a learned potential, and not DFT, 6 runs (71 atoms): 21 to 242 s each on one shared H100.", "turning groups about their bonds, with no energies, 2 runs: 2 s each on 4 vCPUs (AMD EPYC, Intel Xeon).", "relaxations with a learned potential, and not DFT, 3 runs (71 atoms): 16 to 35 s each on one shared H100.", "checks of the proposed structures with the learned potential PET-MAD and D3(BJ), 3 runs (71 atoms): 18 to 124 s each on 8 vCPUs (AMD EPYC, Intel Xeon).", "r²SCAN+rVV10 relaxation in our DFT code, with the learned potential PET-MAD choosing the steps, 8 runs (64 to 71 atoms): 378 to 3,781 s each on 16 vCPUs (AMD EPYC, Intel Xeon).", "r²SCAN+rVV10 single point in our DFT code, with a search for lower electronic states, 4 runs (64 to 71 atoms): 3,113 to 4,200 s each on 16 vCPUs (AMD EPYC, AMD EPYC 9755, Intel Xeon).", "r²SCAN+rVV10 relaxation of a molecule in our DFT code, with the learned potential PET-MAD choosing the steps (7 atoms): 19 s on 8 vCPUs (AMD EPYC).", "r²SCAN+rVV10 single point of a molecule in our DFT code, with a search for lower electronic states (7 atoms): 31 s on 8 vCPUs (AMD EPYC).", "r²SCAN+rVV10 search for saddles and their ends in our DFT code, with the learned potential PET-MAD choosing the steps, 2 runs (71 atoms): 42,816 to 54,034 s each on 16 vCPUs (AMD EPYC).", "r²SCAN+rVV10 relaxation in our DFT code, with the learned potential PET-MAD choosing the steps, 2 runs (71 atoms): 1,597 to 2,192 s each on 32 vCPUs (AMD EPYC, Intel Xeon).", "r²SCAN+rVV10 single point in our DFT code, with a search for lower electronic states, 9 runs (71 atoms): 925 to 2,728 s each on 32 vCPUs (AMD EPYC, Intel Xeon).", "a run of our DFT code that needed more memory, 7 runs (71 atoms): 715 to 2,224 s each on 16 vCPUs (AMD EPYC, Intel Xeon).", "search for the lowest product with the learned potential PET-MAD and D3(BJ) (71 atoms): 301 s on 16 vCPUs (AMD EPYC).", "rev-vdW-DF2 single point of a molecule in our DFT code, with a search for lower electronic states (7 atoms): 14 s on 8 vCPUs (AMD EPYC).", "RPBE single point of a molecule in our DFT code, with a search for lower electronic states (7 atoms): 11 s on 8 vCPUs (AMD EPYC).", "rev-vdW-DF2 single point in our DFT code, with a search for lower electronic states, 3 runs (64 to 71 atoms): 807 to 1,528 s each on 16 vCPUs (AMD EPYC, Intel Xeon).", "RPBE single point in our DFT code, with a search for lower electronic states, 3 runs (64 to 71 atoms): 1,200 to 1,974 s each on 16 vCPUs (Intel Xeon, Intel Xeon 6975P-C).", "r²SCAN+rVV10 force constants by finite differences in our DFT code, 5 runs (64 to 71 atoms): 601 to 7,856 s each on 16 vCPUs (AMD EPYC, Intel Xeon, Intel Xeon 6975P-C).", "r²SCAN+rVV10 force constants by finite differences in our DFT code (7 atoms): 131 s on 8 vCPUs (AMD EPYC).", "rev-vdW-DF2 single point in our DFT code, with a search for lower electronic states (71 atoms): 486 s on 32 vCPUs (AMD EPYC).", "RPBE single point in our DFT code, with a search for lower electronic states (71 atoms): 658 s on 32 vCPUs (Intel Xeon).", "r²SCAN+rVV10 force constants by finite differences in our DFT code (71 atoms): 5,231 s on 32 vCPUs (AMD EPYC).", "rev-vdW-DF2 single points on 3 structures in our DFT code, with a search for lower electronic states (71 atoms): 2,132 s on 32 vCPUs (Intel Xeon).", "RPBE single points on 3 structures in our DFT code, with a search for lower electronic states (71 atoms): 1,217 s on 32 vCPUs (AMD EPYC)."]}